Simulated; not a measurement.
{"formula": "FrNdSe2", "space_group": "R-3m", "property": "refractive index and optical absorption", "method": {"name": "r²SCAN+rVV10 by independent particles, moved to HSE06's gap, without excitons, local fields, phonons or spin–orbit coupling", "program": "our DFT code", "known_error": "We have no test with 4f electrons held in the core, and in our tests on 54 other crystals with direct gaps over 1.2 eV, it missed the refractive index measured below the gap by 3% on average."}, "notes": ["The 4f electrons of Nd are held in the core, so every transition from or to them is missing, and the real crystal can absorb light below these onsets.", "The onsets share the error of HSE06's gap. In our tests on six semiconductors with 4f electrons in the core, HSE06's gap was narrower than the measured one, mostly an edge of absorption, by 0.35 eV on average and by up to 0.6.", "Coordinates of k are in the reciprocal axes of the conventional cell.", "The remaining notes are on the crystal's structure and ground state.", "Nearly all the compounds of Fr from which the hull is built are copies of like elements' compounds, so a missing competing phase is likelier than usual.", "Nd is calculated as trivalent, with its 4f electrons held in the core, so their moment and levels are left out. Its PAW file is pslibrary's, regenerated with an added f projector that was set by agreement with VASP.", "The gap in r²SCAN+rVV10 is usually too narrow, but the 4f levels that are left out, above all Pr's and Tb's, can really lie inside a wide gap, and make the real one narrower still.", "With spin–orbit coupling a gap in r²SCAN+rVV10 is usually too narrow, so it needn't be nearer the real one than the gap without.", "The ground state's values with spin–orbit coupling are our DFT code's without it, plus the changes that VASP finds in r²SCAN, since our DFT code can't add it with our PAW files that hold 4f electrons in the core."], "caution": "Some of these results are doubtful; see the notes after them.", "structure": {"cell": {"a": 4.359, "c": 25.53}, "sites": [["Fr", "3a", 0, 0, 0], ["Nd", "3b", 0, 0, 0.5], ["Se", "6c", 0, 0, 0.2294]], "relaxed_in": "r²SCAN+rVV10", "starting_structure": "a guess, made by putting other elements into another crystal's structure, with its cell estimated from like compounds, by learned potentials and a fit to DFT's volumes"}, "values": {"refractive_index_at_long_wavelengths": 2.31, "electronic_permittivity": 5.33, "refractive_index_at_589_nm": 2.47, "refractive_index_at_589_nm_by_polarisation": {"across c": 2.5, "along c": 2.41}, "birefringence_at_long_wavelengths": 0.069, "birefringence_at_589_nm": 0.093, "abbe_number": 9.4, "onset_of_direct_absorption_at_1_per_μm_eV": 3.08, "onset_above_band_gap_eV": 0.52, "onset_of_direct_absorption_at_10_per_μm_eV": 3.22, "direct_absorption_at_589_nm_per_μm": 0, "efficiency_of_an_ideal_solar_cell_0.5_μm_thick_by_direct_absorption_percent": 2.9}, "ground_state": {"method": "r²SCAN+rVV10", "program": "our DFT code", "energy_above_hull_meV_per_atom": 0, "magnetic_order_without_4f_moments": "none"}, "notes_on_the_results": {"notes": ["Every transition is moved up by 0.52 eV, which makes the least direct gap 3.07 eV, as in HSE06. The band gap in HSE06 is 2.55 eV, and without phonons nothing is absorbed between the two.", "The transition across r²SCAN+rVV10's least direct gap, at the zone-boundary point k = (0, 0.5, 1), is allowed: its Kane energy 2|p|²/m is 1.25 eV, as a mean over polarisations (0.55 across c and 2.7 along c). Another strong transition lies only 0.04 eV higher, and isn't counted.", "The polarisations' onsets lie close together: their spread, from where one reaches 1 per μm to where all do, is 0.02 eV.", "Up to 10 eV, the mean ε₂, smoothed by 0.1 eV, has peaks of 6.6 at 3.9 eV and 9.4 at 6.8 eV.", "Sunlight (AM1.5G) offers 5.6 mA/cm² above the band gap of 2.55 eV, of which a film 500 nm thick on a mirror, with no reflection at its front, absorbs 1.4 by direct transitions. With only the radiative loss of a perfect absorber with that gap, a film's efficiency would be 2.9%. With so indirect a gap a real film also absorbs with a phonon's help, as silicon does, and could be far more efficient.", "Spin–orbit coupling, which is left out, narrows the least direct gap by an estimated 0.20 eV, and may move the onsets by as much.", "The remaining notes are on the crystal's structure and ground state.", "The ground state's band edges weren't searched for again with spin–orbit coupling, so its gap with that may be too wide."]}, "run_times": {"this_property": ["Our DFT code, HSE06 single point with band energies (4 atoms, 81 k-points, bands at 3 k-points): 66 s on 16 vCPUs (AMD EPYC).", "Our DFT code, r²SCAN+rVV10 single point with independent-particle optics, 2 runs (4 atoms, 196 k-points): 29 s (1 k-point for the optics, 16 empty bands) and 4.9 min (30 empty bands, k·p interpolation between the k-points) on 4 vCPUs (Intel Xeon).", "Together these used 39 vCPU-minutes."]}}